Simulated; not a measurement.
{"formula": "Hf3Zr4Fe2", "space_group": "P-1", "property": "relaxed structure and formation energy", "method": {"name": "r²SCAN", "program": "dft", "known_error": "On magnetic metals in our tests, it missed measured formation enthalpies by 0.08 eV per atom and volumes by 2% on average. Its competing phases and elements may have used any of our builds. Put on one zero, their energies agreed within 0.13 meV per atom in nine of ten, but about one magnetic run in fifty ended in another state."}, "notes": ["A learned potential took the relaxation's first steps, and DFT finished it. No distortion of lower symmetry was looked for, except any that an order of spins or orbitals brings, so the crystal may be unstable against one.", "The values with spin–orbit coupling rest on a further run, with no atom moved and the spins started along c. All the others leave it out.", "The hull is built from a list of measured and predicted phases of these elements, in the same method. Most of those were relaxed by a learned potential and then loosely by DFT, which in a few left the potential's cell as it was.", "In our tests the cohesive energies of 22 transition metals missed by 0.4 eV per atom on average, and a compound carries its elements' errors in proportion.", "The states at the Fermi level are averaged over about 0.1 eV.", "A label such as Hf1 counts that element's sites, in the structure's order.", "The formation energy is relative to hcp Hf, ω-Zr (lower in r²SCAN than its usual form) and ferromagnetic bcc Fe.", "Our list of phases has no other structure of this formula, so none was compared.", "r²SCAN puts the magnetic metals Cr, Fe and Co too low in energy beside many of their compounds, so one that has been made can seem unstable, most of all where that element is among its competing phases. In our tests, the formation energies of CoSb, Co₂P, Zr₂Co, HfCo₂, FeGe, FeSi and Cr₃Si lay about 0.1 to 0.2 eV per atom above measured ones, but those of Pt's alloys with Cr or Fe (CrPt₃, FePt, FePt₃ and Fe₃Pt) lay about as far below.", "r²SCAN can give a metal moments that are too large, or that the real one lacks, and can choose the wrong order."], "values": {"formation_energy_eV_per_atom": 0.062, "energy_above_hull_meV_per_atom": 167, "cohesive_energy_eV_per_atom": 5.62, "band_gap_eV": 0.0, "states_at_fermi_level_per_eV_per_atom": 0.98, "unenhanced_sommerfeld_coefficient_mJ_per_K2_per_mol_of_atoms": 2.31, "density_g_per_cm3": 9.32, "volume_Å3_per_atom": 20.04, "magnetic_order": "antiferromagnetic", "kind_of_order_is_decided_in_this_method": true, "net_moment_μB_per_formula_unit": 0.0, "formation_energy_with_spin_orbit_eV_per_atom": 0.056, "band_gap_with_spin_orbit_eV": 0.0, "states_at_fermi_level_with_spin_orbit_per_eV_per_atom": 0.99, "dimensions_of_bonding": 3, "is_polar": false, "nearest_neighbours_Å": {"Hf–Fe": 2.54, "Zr–Zr": 2.71, "Zr–Fe": 2.76}, "neighbours": {"Hf1": "2 Fe at 2.69 Å (180° apart), 8 Zr at 3.06 to 3.53 Å and 4 Hf (2 at 3.12 and 2 at 3.51 Å)", "Hf2": "3 Fe (1 at 2.54, 1 at 2.66 and 1 at 2.70 Å), 3 Hf (1 at 3.00, 1 at 3.12 and 1 at 3.51 Å) and 8 Zr at 3.09 to 3.62 Å", "Zr1": "3 Fe (1 at 2.78, 1 at 2.83 and 1 at 2.89 Å), 6 Zr at 3.03 to 3.80 Å and 6 Hf at 3.06 to 3.62 Å", "Zr2": "6 Zr (1 at 2.71, 2 at 3.08 and 3 at 3.46 to 3.80 Å), 1 Fe at 2.76 Å and 6 Hf at 3.09 to 3.53 Å [1 more Fe at 3.57 Å]", "Fe": "4 Hf at 2.54 to 2.70 Å, 4 Zr at 2.76 to 2.89 Å and 1 Fe at 2.87 Å"}, "lowest_mixture_of_other_formulas": [{"formula": "HfZr2", "space_group": "P6/mmm", "share_of_atoms": 0.667, "formation_energy_eV_per_atom": -0.03, "structure_is_from": "OQMD"}, {"formula": "HfFe2", "space_group": "Fd-3m", "share_of_atoms": 0.333, "formation_energy_eV_per_atom": -0.256, "structure_is_from": "the Materials Project"}], "energy_above_that_mixture_meV_per_atom": 167}, "structure": {"cell": {"a": 4.98, "b": 5.52, "c": 7.067, "alpha": 97.95, "beta": 96.61, "gamma": 108}, "sites": [["Hf", "1a", 0, 0, 0], ["Hf", "2i", 0.4063, 0.026, 0.6936], ["Zr", "2i", 0.2061, 0.4034, 0.3752], ["Zr", "2i", 0.285, 0.5775, 0.9226], ["Fe", "2i", 0.0692, 0.8489, 0.3432]], "relaxed_in": "r²SCAN", "before_relaxation": {"source": "a calculated one from the Alexandria database", "space_group": "P-1", "cell": {"a": 5.1, "b": 5.463, "c": 6.899, "alpha": 97.68, "beta": 98.26, "gamma": 106.09}, "sites": [["Hf", "1a", 0, 0, 0], ["Hf", "2i", 0.4034, 0.0341, 0.6936], ["Zr", "2i", 0.207, 0.401, 0.3817], ["Zr", "2i", 0.2688, 0.5642, 0.9179], ["Fe", "2i", 0.0819, 0.8493, 0.3423]]}}, "run_times": {"relaxation_and_ground_state": ["The learned potential PET-OMat, first guess at the structure, which DFT may not use (9 atoms): 11 s on 4 vCPUs (AMD EPYC).", "r²SCAN single point (9 atoms, 60 k-points, spin-polarised): 61 s on 4 vCPUs (Intel Xeon).", "r²SCAN single point, 31 runs: from 12 s (9 atoms, 168 k-points, spin-polarised, light settings) to 99 s (18 atoms, 240 k-points, spin-polarised) on 16 vCPUs, summing to 19 min.", "r²SCAN relaxation, 2 runs (spin-polarised, 9 steps): 1.9 min (9 atoms, 240 k-points) and 5.3 min (18 atoms, 120 k-points) on 16 vCPUs (Intel Xeon).", "r²SCAN single point with band energies (18 atoms, 240 k-points, bands at 346 k-points, spin-polarised): 2.1 min on 16 vCPUs (AMD EPYC).", "r²SCAN single point with density of states (18 atoms, 64 k-points, 512-point k-mesh for the density of states, spin-polarised): 72 s on 16 vCPUs (AMD EPYC).", "r²SCAN+SOC single point with density of states (18 atoms, 64 k-points, 512-point k-mesh for the density of states): 4.6 min on 16 vCPUs (AMD EPYC).", "Together these used 9.1 vCPU-hours."]}}